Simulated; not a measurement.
{"formula": "Rb2TiTeO6", "space_group": "R3", "property": "lattice thermal conductivity", "of": {"temperature_K": 600}, "method": {"name": "the phonons' Boltzmann equation with three-phonon, four-phonon and isotope scattering, and wave-like tunnelling between branches, on forces from r²SCAN", "program": "The DFT code, phono3py 4.13 and FourPhonon 1.3, with our own scripts for the force constants", "known_error": "In our test of r²SCAN near 300 K on 7 crystals with such strongly damped phonons, it was typically a factor of 1.4 from the measured value, and mostly too low."}, "notes": ["The crystal is taken as perfectly ordered, and any mixing of its elements on one kind of site, as in a solid solution, would usually lower the conductivity, and greatly if their masses differ widely.", "The conductivity is a mean over directions, for the perfect lattice as it is at 0 K, whether or not that survives to this temperature.", "The force constants were fitted to the forces in 142 randomly displaced supercells, with Born charges found by perturbation theory with r²SCAN.", "The strongest bonds set the cubic forces' share, which says little of a loosely held atom.", "The carriers' medians are weighted by the heat that each mode carries, and that of the free path needn't be the product of the other two. These medians follow whichever modes still carry the heat, so more scattering can raise them.", "The carriers' speed along a direction is only its part that way, and the figures that name no direction are of the mean.", "Branches are counted from the lowest at each wavevector.", "The phonons' mesh has 1,089 wavevectors, and a listed mode's share of the heat is that of all its equivalent wavevectors together. The modes nearest Γ also stand for the longer waves that the mesh misses, so their shares, and those of the lowest frequencies, depend on the mesh.", "Tunnelling between branches is in the conductivity, and is left out of the shares of the heat and of the medians.", "An element's sites are numbered in the order in which the structure lists them.", "Wavevectors q are in the reciprocal axes of the conventional cell.", "The values leave out spin–orbit coupling.", "The remaining notes are on the crystal's structure and ground state.", "The gap in r²SCAN is typically 20 to 30% too narrow, by our tests."], "caution": "Some of these results are doubtful; see the notes after them.", "structure": {"cell": {"a": 5.356, "c": 19.239}, "sites": [["Rb", "3a", 0, 0, 0], ["Rb", "3a", 0, 0, 0.2756], ["Ti", "3a", 0, 0, 0.4733], ["Te", "3a", 0, 0, 0.8009], ["O", "9b", 0.0818, 0.3353, 0.4114], ["O", "9b", 0.0808, 0.7382, 0.5276]], "relaxed_in": "r²SCAN", "starting_structure": "a calculated one, made by putting other elements into a structure from the Materials Project or the Crystallography Open Database and relaxing it with the learned potential PET-OMat"}, "values": {"conductivity_W_per_m_K": 1.7, "conductivity_by_axis_W_per_m_K": {"a": 2.1, "b": 2.1, "c": 0.97}, "isotopically_pure_conductivity_W_per_m_K": 1.7, "conductivity_in_100_nm_grains_W_per_m_K": 1.5, "conductivity_by_axis_within_one_100_nm_grain_W_per_m_K": {"a": 1.8, "b": 1.8, "c": 0.85}, "frequency_below_which_heat_is_carried_in_100_nm_grains_cm-1": {"50%": 55, "90%": 194}, "percent_of_heat_by_the_lowest_three_branches_in_100_nm_grains": 67, "lattice_thermal_diffusivity_mm2_per_s": 0.71, "isochoric_heat_capacity_MJ_per_m3_K": 2.42, "heat_carriers": {"median_free_path_nm": 10, "median_speed_km_per_s": 2.7, "median_lifetime_ps": 3.7, "percent_of_heat_capacity_that_carries_half_the_heat": 0.78}, "heat_carriers_along_the_best_direction": {"median_speed_km_per_s": 2.1, "median_lifetime_ps": 3.6, "percent_of_heat_capacity_that_carries_half_the_heat": 0.54}, "heat_carriers_along_the_worst_direction": {"median_speed_km_per_s": 1.6, "median_lifetime_ps": 4.1, "percent_of_heat_capacity_that_carries_half_the_heat": 0.44}, "frequency_below_which_heat_is_carried_cm-1": {"50%": 48, "90%": 179}, "percent_of_heat_by_frequency_cm-1": {"0 to 50": 51, "50 to 100": 29, "100 to 150": 7, "150 to 200": 4, "200 to 250": 1, "250 to 300": 1, "300 to 350": 2, "over 350": 4}, "percent_of_heat_by_branch": {"1": 21, "2": 24, "3": 27, "4": 5, "5": 3, "6": 1, "7 to 30": 18}, "modes_that_carry_the_most_heat": [{"branch": 3, "at": "q = (1/11, 0, 0)", "equivalent_wavevectors": 6, "frequency_cm-1": 40, "speed_km_per_s": 5.8, "lifetime_ps": 14, "percent_of_heat": 9.8}, {"branch": 3, "at": "q = (0, 1/11, 1/3)", "equivalent_wavevectors": 6, "frequency_cm-1": 43, "speed_km_per_s": 5.4, "lifetime_ps": 7.2, "percent_of_heat": 3.5}, {"branch": 3, "at": "q = (1/11, 0, 1/3)", "equivalent_wavevectors": 6, "frequency_cm-1": 46, "speed_km_per_s": 5.6, "lifetime_ps": 6.7, "percent_of_heat": 3.5}, {"branch": 2, "at": "q = (1/11, 0, 0)", "equivalent_wavevectors": 6, "frequency_cm-1": 21, "speed_km_per_s": 3.3, "lifetime_ps": 15, "percent_of_heat": 3.2}, {"branch": 1, "at": "q = (1/11, 0, 0)", "equivalent_wavevectors": 6, "frequency_cm-1": 13, "speed_km_per_s": 2.1, "lifetime_ps": 23, "percent_of_heat": 2.1}, {"branch": 1, "at": "q = (0, 1/11, 1/3)", "equivalent_wavevectors": 6, "frequency_cm-1": 24, "speed_km_per_s": 3.4, "lifetime_ps": 11, "percent_of_heat": 2.0}, {"branch": 2, "at": "q = (0, 1/11, 1/3)", "equivalent_wavevectors": 6, "frequency_cm-1": 26, "speed_km_per_s": 3.0, "lifetime_ps": 13, "percent_of_heat": 1.9}, {"branch": 1, "at": "q = (1/11, 0, 1/3)", "equivalent_wavevectors": 6, "frequency_cm-1": 21, "speed_km_per_s": 2.9, "lifetime_ps": 14, "percent_of_heat": 1.8}], "heat_capacity_weighted_anharmonic_linewidth_percent_of_frequency": 5.2, "cubic_forces_at_classical_thermal_displacements_percent_of_harmonic": 20, "four_phonon_percent_of_heat_carrying_phonons_scattering": 14, "tunnelling_percent_of_conductivity": 22}, "ground_state": {"method": "r²SCAN", "program": "dft", "energy_above_hull_meV_per_atom": 9, "magnetic_order": "none"}, "notes_on_the_results": {"notes": ["The conductivity would be 13% higher without four-phonon scattering, and unchanged in the relaxation-time approximation.", "Our own correction for the longest sound waves, which phono3py's mesh samples poorly, gives 10% of the conductivity.", "The grains' walls are taken to scatter every phonon. The conductivity in grains includes 0.38 W/(m K) of tunnelling, which was calculated again with the walls' scattering added to the modes' widths. The values by axis within one grain include tunnelling.", "Tunnelling isn't calculated again for the mean values without four-phonon scattering and with one isotope of each element, but is held at 0.38 W/(m K).", "By the fitted force constants, the lowest optical mode at Γ is 97 cm⁻¹, moving the atoms mostly along c, with 93% of its kinetic energy on Rb (61% on Rb2 and 31% on Rb1); and the lowest mode of the waves that double the cell, at q = (1/2, 0, 1/2), is 44 cm⁻¹, moving the atoms mostly perpendicular to c, with 54% of its kinetic energy on Rb (28% on Rb1 and 26% on Rb2), 21% on O (11% on O2 and 10% on O1) and 19% on Te. A mode can be low because its atoms are heavy, so these shares needn't show which atom is held most loosely.", "At 600 K its phonons are strongly damped. Heat then also shifts their frequencies, which is left out, and can change the value by a third or more.", "A separate calculation of its harmonic spectrum, by frozen waves, found no imaginary mode at its own wavevectors."]}, "run_times": {"this_property": ["Drawing of randomly displaced supercells: 2 s on 4 vCPUs (AMD EPYC).", "r²SCAN single point, 132 runs: from 5 s (30 atoms, 6 k-points) to 17 s (50 atoms, 6 k-points) on 4 vCPUs (AMD EPYC), summing to 22 min.", "r²SCAN single point, 14 runs (50 atoms): from 5 s (2×2×2 k-mesh) to 35 s (12 k-points) on 16 vCPUs, summing to 3.0 min.", "r²SCAN DFPT permittivity and Born charges with their ground state (10 atoms, 100 k-points, further k-points of its own for the field's response): 21 s on 16 vCPUs (Intel Xeon).", "phono3py and FourPhonon, phonon Boltzmann transport with three-phonon scattering and randomly sampled four-phonon processes, after a fit of force constants to given forces (10 atoms, 1,089 three-phonon q-points): 4.0 min on 16 vCPUs (AMD EPYC).", "Together these used 3.4 vCPU-hours."]}}